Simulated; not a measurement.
{"material": "amorphous In₃₅Sn₂₇Ge₂₃Zn₁₅ oxide", "family": "amorphous oxide semiconductors", "design": {"base": "In", "second": "Zn", "second_percent": 15, "third": "Sn", "third_percent": 27, "fourth": "Ge", "fourth_percent": 23}, "nominal_atomic_percent": {"Ge": 8.6, "In": 13.08, "O": 62.62, "Sn": 10.09, "Zn": 5.61}, "method": "The learned potential PET-MAD-S 1.6 cooled 6 melts of about 101 atoms (starting temperature 3300 to 4200 K) at 74 to 92 K/ps, with its pressure corrected to DFT's, to 45% of their starting temperature, and then to 300 K in a few ps. r²SCAN+rVV10 then relaxed each glass's atoms and volume at 0 K. Springs kept the hot anions from pairing. So fast a quench leaves more disorder than a real glass has, and the composition may really crystallise or unmix. VASP then calculated the cells in r²SCAN+rVV10 at one k-point, without spin. A cell counts as relaxed if no force is over 0.15 eV/Å. A learned potential proposes how the ions follow a strain or a field, and directions in which it slides are pinned. That can leave one cell's modulus a fifth too high. The moduli are Voigt's averages, an upper bound. Neighbours are counted within 1.32 times the cation's usual distance to its three nearest anions, and their means are over the cations. The mean bond length averages each kind of bond's median. The formation energy is from the elements' crystals and molecules, whose runs had their own cutoff and k-meshes, with no correction. The electrons' responses are plain r²SCAN's. ε∞ is from our DFT code, by perturbation theory on a 3×3×3 mesh, with the cells as VASP had relaxed them. The ions' part of κ is VASP's, with Born charges from a finite field at one k-point. The spectrum is VASP's, of independent electrons on a 3×3×3 mesh, with the empty bands raised by HSE06's shift. Tauc's line is fitted where α is 30,000 to 200,000 per cm, and no gap is given where it ends well below the cells' lowest transitions. The index is at 633 nm, from our DFT code's ε∞, with that spectrum's dispersion.", "check_against_measurements": {"summary": "Against measurements on dense films and bulk glasses of oxides and oxynitrides, this method's mean error, and its root-mean-square error in a change, were: density 1% low and 5% (45 cases); Young's modulus 18% low and 21% (29 cases); index 1% high and 3% (34 cases); dielectric constant κ 3% low and 37% (76 cases); Tauc gap 13% low and 23% (31 cases, and 1 with no value). Over amorphous materials of all sorts, they were 1% high and 2% for 50 bond lengths, and 1% high and 13% for 53 coordination numbers. No formation energy or thermal conductivity was compared. Those cases had ε∞ from VASP's finite field at one k-point, so the index and κ with our DFT code's ε∞ haven't been compared with measurements.", "properties": {"density": {"bar": "met", "least_change_taken_as_resolved": "12%"}, "Young's modulus": {"bar": "missed, with an error in a change of 21% (23% among films), against a bar of 11% and 64% for predicting no change", "least_change_taken_as_resolved": "26%"}, "refractive index": {"bar": "missed, with an error in a change of 4.1% among films, against a bar of 3.5% and 19% for predicting no change", "least_change_taken_as_resolved": "7%"}, "dielectric constant κ": {"bar": "missed, with an error in a change of 37% (45% among films), against a bar of 15% and 90% for predicting no change", "least_change_taken_as_resolved": "57%"}, "mean bond length": {"bar": "missed, with an error in a change of 2.7% among films, against a bar of 2% and 22% for predicting no change", "least_change_taken_as_resolved": "4%"}, "mean coordination number": {"bar": "missed, with an error in a change of 13% (15% among films), against a bar of 10% and 69% for predicting no change", "least_change_taken_as_resolved": "17%"}}}, "density_g_per_cm3": {"mean": 6.074, "standard_error": 0.052, "cells": 6}, "youngs_modulus_gpa": {"mean": 104.541, "standard_error": 2.366, "cells": 6}, "refractive_index": {"mean": 2.064, "standard_error": 0.011, "cells": 4}, "static_dielectric_constant": {"mean": 13.424, "standard_error": 0.434, "cells": 4}, "tauc_gap_ev": {"mean": 2.33, "standard_error": 0.093, "cells": 4}, "mean_coordination": {"mean": 5.26, "standard_error": 0.029, "cells": 6}, "mean_bond_length_angstrom": {"mean": 2.042, "standard_error": 0.002, "cells": 6}, "formation_energy_ev_per_atom": {"mean": -1.741, "standard_error": 0.006, "cells": 6}, "reuss_lower_bound_on_youngs_modulus_gpa": 98.084, "neighbours": {"Ge": {"O": {"number": 4.327, "median_distance_angstrom": 1.781}}, "In": {"O": {"number": 5.738, "median_distance_angstrom": 2.16}}, "O": {"Ge": {"number": 0.592, "median_distance_angstrom": 1.781}, "In": {"number": 1.208, "median_distance_angstrom": 2.16}, "Sn": {"number": 0.932, "median_distance_angstrom": 2.067}, "Zn": {"number": 0.411, "median_distance_angstrom": 2.015}}, "Sn": {"O": {"number": 5.803, "median_distance_angstrom": 2.067}}, "Zn": {"O": {"number": 4.588, "median_distance_angstrom": 2.015}}}, "spectrum": {"note": "Near and below the gap it includes the defect states that so fast a quench leaves.", "photon_energy_ev": [1.3, 1.8, 2.3, 2.8, 3.3, 3.8, 4.3, 4.8, 5.3], "epsilon_2": [0.0, 0.0, 0.016, 0.121, 0.308, 0.669, 0.945, 1.181, 1.381]}, "notes_on_the_results": {"remarks": ["HSE06's highest filled and lowest empty levels at Γ, which may be a defect's, lie 2.16, 2.63, 2.24, 2.16 eV apart in the cells. It puts the six levels on each side of the gap 1.17 eV further apart, on average, than r²SCAN does.", "Tauc's line is fitted to the cells' mean r²SCAN spectrum of independent electrons, raised by that much, where α is 30,000 to 200,000 cm⁻¹. α first reaches 10,000 cm⁻¹ at 3.00 eV and 100,000 cm⁻¹ at 4.40 eV.", "The cells' own indices are 2.084, 2.073, 2.035, 2.066, and those cells' mean density is 6.084 g/cm³."]}, "run_times": ["r²SCAN response to a field in our DFT code, 4 runs (97 to 104 atoms): 29 to 35 s each on one H100."]}